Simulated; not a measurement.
{"material": "amorphous SiO₂/largely crystalline HfO₂ with an oxide layer of 75% Ga and 25% Nb", "family": "dipole layers between amorphous silica and largely crystalline hafnia", "design": {"dopant": "Nb", "codopant": "Ga", "share": 75}, "added_cations_1e14_per_cm2": {"Ga": 5.44, "Nb": 1.81}, "method": "Learned potentials made this structure. NEP89 quenched the two films, and PET-MAD relaxed them, and then, with every mass set to 25 u, melted the middle of the stack at 5000 K, held it at 3200 K for 4.5 ps, cooled it to 1400 K in 9 ps and then to 100 K, and relaxed it. r²SCAN at 500 eV (PAW, Γ point, dipole correction) then relaxed it for up to 12 steps, towards 0.12 eV/Å. Atoms tagged 0 stayed where the potentials put them, and those tagged 2 moved as one body. The undoped stacks' and crystalline oxides' values were calculated beforehand in the DFT code, with the same PAW files. A threshold shift is the vacuum step of a blank, which is the same stack with a layer of HfO₂, less this stack's.", "check_against_measurements": "This method missed its check: for six elements, differences between mean shifts were 0.32 V off, where 0.25 was allowed and predicting no change gives 0.44. That supports a large change's direction, and not its size. The other quantities are unchecked. No measured shift was compared for Ga. No measured shift was compared for Nb.", "limits": "There is no silicon channel, gate metal or fixed charge, and the layer was put at the interface by hand. The potentials have no explicit long-range electrostatics. PET-MAD's energies favour large dipoles more than r²SCAN's do, so it probably exaggerates differences between layers. The slab's free faces can set its gap. The melt's height is fixed by an assumed volume for each oxide, which the added thickness mostly repeats.", "note": "This is one small glass. Its step scatters from glass to glass by 0.6 to 1.2 V, depending on the layer, so only the mean of many is a prediction. A state's shares are as the DFT code divides it among the atoms, and another division would give other shares.", "zero_of_the_shifts": "The blank only adds HfO₂ to HfO₂, which should shift nothing, yet its vacuum step lies 0.26 ± 0.05 V from that of the stack with no layer, for an unknown cause. So the zero of these shifts is unsure by about that much, and those from the blank were mostly more negative than the measured ones.", "threshold_shift_of_all_cells_V": {"mean": 0.107, "standard_error": 0.062, "cells": 126, "mean_from_the_stack_with_no_layer": 0.369}, "r2SCAN": {"vacuum_step_hafnia_less_silica_eV": -1.798, "slab_gap_eV": 3.965, "highest_filled_state_shares": {"O": 0.95, "Si": 0.0, "Hf": 0.04, "Ga": 0.0, "Nb": 0.0}, "lowest_empty_state_shares": {"O": 0.35, "Si": 0.01, "Hf": 0.05, "Ga": 0.05, "Nb": 0.55}, "threshold_shift_V": 1.03, "largest_force_left_eV_per_angstrom": 0.118, "dopants": {"Ga": {"effective_coordination_number": 3.94, "oxygen_bond_angstrom": 1.846, "share_of_its_oxygens_on_Si": 0.37, "share_of_its_oxygens_on_Hf": 0.37}, "Nb": {"effective_coordination_number": 4.92, "oxygen_bond_angstrom": 1.949, "share_of_its_oxygens_on_Si": 0.08, "share_of_its_oxygens_on_Hf": 0.58}}, "Si_O_Si_bridges": 44, "oxygens_on_one_Si": 8, "O_O_bonds": 0}, "structure_from_the_learned_potentials": {"cell_angstrom": [10.5, 10.5, 29.0], "elements": "O Si Si O O Si Si O O Si O O O O O O Si Si O O O O O Si O O O O O Si O O Si Si Si O O O O O Si O Si O O Si O Si O O O O O O Si Si Si O Si O Si O O O O O Si Si Si O O O O O Hf O O O O O Hf O Hf O Hf O O O O Hf O O O O O Hf O Hf Hf O Hf O O Hf Hf O O O O Hf O O Hf O O Hf Hf O Hf Hf O Hf Hf O O O Hf O O O O Hf O Hf O O Hf Hf O O O O O O Ga O O Ga Nb O O O O O Ga O O Nb O O O O Ga Ga O Ga", "tags": "1000100101101101111100110000111110100111001011001001100111001011001001112222122121212212112222211222212112121122122112121111112121122112221111111111111111111111111111", "positions_angstrom": [[1.3, 2.714, 10.914], [0.858, 0.258, 6.578], [0.683, 7.931, 6.23], [0.767, 7.976, 7.86], [7.7, 1.887, 10.517], [5.648, 7.048, 6.485], [1.409, 3.101, 6.643], [6.932, 3.773, 15.171], [6.904, 7.275, 5.432], [4.208, 1.346, 11.4], [0.584, 0.47, 11.851], [8.52, 2.298, 8.106], [4.669, 10.322, 11.275], [5.539, 2.114, 11.935], [2.857, 6.079, 7.95], [4.457, 7.897, 10.85], [9.215, 6.206, 13.022], [7.091, 1.608, 11.966], [1.988, 8.707, 12.052], [2.406, 8.967, 9.569], [10.346, 3.455, 6.385], [1.143, 9.414, 5.696], [2.991, 1.453, 12.465], [0.546, 9.386, 11.749], [4.306, 6.373, 5.829], [8.108, 4.556, 6.884], [7.948, 8.412, 7.517], [8.141, 2.042, 5.632], [9.969, 8.85, 12.832], [8.107, 2.995, 9.505], [9.272, 3.884, 10.19], [0.554, 5.463, 9.227], [8.215, 3.557, 14.136], [8.178, 8.204, 5.896], [5.604, 9.043, 10.993], [1.36, 10.481, 8.101], [1.685, 6.778, 5.702], [3.588, 1.838, 9.962], [6.404, 9.26, 9.569], [5.239, 6.122, 13.816], [8.206, 0.493, 6.186], [6.148, 6.028, 7.633], [0.397, 2.598, 15.144], [6.993, 0.261, 7.281], [9.614, 6.241, 11.436], [2.865, 8.076, 10.816], [1.627, 2.932, 8.23], [8.802, 3.104, 6.709], [10.416, 9.116, 10.229], [5.395, 8.51, 7.214], [6.852, 3.969, 9.135], [7.867, 1.098, 16.633], [2.296, 6.599, 10.631], [9.749, 0.4, 6.7], [2.838, 5.842, 6.356], [2.366, 2.88, 9.688], [9.638, 5.455, 10.008], [7.874, 2.311, 13.194], [6.639, 9.308, 7.949], [1.596, 1.596, 6.01], [1.423, 1.777, 12.235], [2.412, 4.269, 6.07], [6.401, 8.415, 12.305], [7.348, 0.051, 11.982], [9.667, 7.594, 5.707], [8.064, 9.692, 5.191], [2.17, 5.646, 9.361], [0.899, 9.18, 8.951], [7.376, 5.182, 8.201], [8.462, 6.057, 9.049], [6.146, 3.161, 18.179], [3.002, 4.344, 9.814], [4.58, 6.504, 21.997], [4.25, 8.254, 23.808], [3.101, 10.004, 23.382], [7.058, 4.754, 23.762], [5.99, 4.756, 20.136], [9.503, 8.257, 23.805], [7.101, 10.008, 21.803], [0.723, 3.043, 18.26], [0.437, 1.255, 22.276], [8.778, 6.399, 18.147], [5.694, 4.754, 22.284], [8.515, 8.215, 19.874], [3.104, 3.004, 23.38], [1.806, 4.76, 23.758], [2.744, 1.013, 15.811], [7.107, 6.498, 21.801], [0.107, 1.287, 16.116], [7.431, 9.987, 19.694], [4.577, 3.004, 21.989], [4.576, 10.007, 21.998], [9.828, 6.508, 21.993], [1.805, 1.255, 23.748], [9.502, 4.76, 23.809], [2.108, 9.984, 19.658], [3.546, 6.606, 18.146], [8.357, 6.505, 23.386], [5.692, 1.257, 22.287], [9.5, 1.25, 23.804], [8.355, 3.006, 23.391], [9.378, 8.406, 16.235], [1.852, 3.008, 21.796], [2.128, 2.958, 19.676], [4.717, 4.871, 18.395], [7.107, 3.005, 21.804], [3.227, 1.215, 19.895], [9.828, 3.009, 22.0], [0.665, 1.176, 20.025], [9.9, 1.374, 18.271], [9.821, 10.005, 21.987], [7.061, 8.254, 23.754], [9.999, 4.768, 18.584], [1.852, 10.002, 21.795], [1.856, 6.504, 21.796], [7.43, 3.053, 19.731], [7.385, 6.468, 19.696], [4.246, 1.259, 23.808], [4.74, 8.219, 18.566], [3.104, 6.504, 23.383], [3.228, 4.722, 19.804], [4.719, 1.123, 18.422], [2.134, 6.519, 19.658], [6.02, 6.532, 18.214], [3.508, 2.864, 18.046], [8.849, 9.916, 18.11], [0.442, 4.759, 22.281], [4.522, 4.523, 16.416], [1.808, 8.257, 23.753], [0.742, 4.782, 20.174], [0.716, 8.29, 20.04], [8.355, 10.004, 23.384], [7.058, 1.259, 23.763], [9.936, 8.106, 18.356], [5.987, 8.276, 20.167], [4.248, 4.75, 23.803], [0.441, 8.258, 22.278], [5.69, 8.256, 22.284], [8.558, 4.748, 20.044], [5.975, 1.203, 20.057], [8.777, 3.142, 18.083], [8.498, 1.273, 19.798], [3.268, 8.267, 20.001], [6.398, 8.545, 15.535], [5.221, 4.635, 14.719], [8.372, 4.837, 13.205], [10.472, 6.376, 14.011], [10.477, 8.055, 14.697], [3.423, 2.724, 15.899], [0.766, 6.452, 18.158], [8.147, 7.346, 13.587], [9.474, 3.387, 15.122], [5.118, 1.613, 16.431], [4.165, 3.2, 14.272], [6.298, 7.498, 13.99], [8.296, 10.104, 14.526], [0.896, 9.985, 17.957], [7.798, 9.68, 16.208], [0.744, 2.311, 13.588], [1.625, 3.473, 15.727], [3.63, 9.925, 18.138], [1.432, 8.981, 15.075], [1.404, 10.354, 16.178], [8.129, 9.231, 12.888], [6.2, 9.831, 18.056], [6.738, 2.495, 16.535]]}, "structure_after_r2SCAN": {"cell_angstrom": [10.5, 10.5, 29.0], "elements": "O Si Si O O Si Si O O Si O O O O O O Si Si O O O O O Si O O O O O Si O O Si Si Si O O O O O Si O Si O O Si O Si O O O O O O Si Si Si O Si O Si O O O O O Si Si Si O O O O O Hf O O O O O Hf O Hf O Hf O O O O Hf O O O O O Hf O Hf Hf O Hf O O Hf Hf O O O O Hf O O Hf O O Hf Hf O Hf Hf O Hf Hf O O O Hf O O O O Hf O Hf O O Hf Hf O O O O O O Ga O O Ga Nb O O O O O Ga O O Nb O O O O Ga Ga O Ga", "tags": "1000100101101101111100110000111110100111001011001001100111001011001001112222122121212212112222211222212112121122122112121111112121122112221111111111111111111111111111", "positions_angstrom": [[1.304, 2.605, 10.837], [0.858, 0.258, 6.578], [0.683, 7.931, 6.23], [0.767, 7.976, 7.86], [7.64, 1.88, 10.489], [5.648, 7.048, 6.485], [1.409, 3.101, 6.643], [6.907, 3.526, 15.08], [6.904, 7.275, 5.432], [4.222, 1.262, 11.37], [0.529, 0.388, 11.896], [8.52, 2.298, 8.106], [4.615, 10.231, 11.16], [5.582, 1.892, 12.008], [2.857, 6.079, 7.95], [4.41, 7.792, 10.813], [9.151, 6.01, 12.953], [7.146, 1.415, 11.923], [1.958, 8.644, 12.065], [2.399, 8.974, 9.588], [10.346, 3.455, 6.385], [1.143, 9.414, 5.696], [2.967, 1.321, 12.393], [0.505, 9.307, 11.767], [4.306, 6.373, 5.829], [8.108, 4.556, 6.884], [7.948, 8.412, 7.517], [8.141, 2.042, 5.632], [9.948, 8.759, 12.877], [8.091, 2.982, 9.499], [9.272, 3.846, 10.178], [0.538, 5.413, 9.155], [8.216, 3.358, 14.073], [8.178, 8.204, 5.896], [5.549, 8.947, 10.948], [1.36, 10.481, 8.101], [1.685, 6.778, 5.702], [3.668, 1.868, 9.952], [6.393, 9.168, 9.557], [5.26, 5.852, 13.642], [8.206, 0.493, 6.186], [6.148, 6.028, 7.633], [0.382, 2.446, 15.047], [6.993, 0.261, 7.281], [9.632, 6.152, 11.407], [2.824, 8.033, 10.81], [1.627, 2.932, 8.23], [8.802, 3.104, 6.709], [10.412, 9.065, 10.232], [5.395, 8.51, 7.214], [6.852, 3.969, 9.135], [7.863, 0.833, 16.634], [2.195, 6.586, 10.6], [9.749, 0.4, 6.7], [2.838, 5.842, 6.356], [2.402, 2.859, 9.665], [9.642, 5.406, 9.965], [7.96, 2.066, 13.167], [6.639, 9.308, 7.949], [1.596, 1.596, 6.01], [1.41, 1.692, 12.165], [2.412, 4.269, 6.07], [6.257, 8.407, 12.344], [7.515, -0.118, 11.772], [9.667, 7.594, 5.707], [8.064, 9.692, 5.191], [2.143, 5.621, 9.335], [0.899, 9.18, 8.951], [7.376, 5.182, 8.201], [8.463, 6.049, 9.046], [6.003, 2.86, 18.067], [2.982, 4.34, 9.831], [4.449, 6.211, 21.836], [4.118, 7.961, 23.647], [2.97, 9.711, 23.221], [6.927, 4.461, 23.601], [5.854, 4.469, 19.99], [9.372, 7.964, 23.644], [6.97, 9.715, 21.641], [0.546, 2.74, 18.102], [0.306, 0.961, 22.115], [8.635, 6.125, 17.984], [5.563, 4.46, 22.122], [8.381, 7.912, 19.745], [2.973, 2.711, 23.219], [1.675, 4.467, 23.597], [2.704, 0.764, 15.58], [6.976, 6.205, 21.639], [0.059, 1.063, 15.894], [7.309, 9.703, 19.553], [4.446, 2.711, 21.828], [4.444, 9.714, 21.836], [9.697, 6.215, 21.831], [1.674, 0.961, 23.587], [9.371, 4.467, 23.648], [1.976, 9.731, 19.496], [3.411, 6.31, 17.987], [8.226, 6.212, 23.224], [5.561, 0.964, 22.126], [9.369, 0.957, 23.643], [8.224, 2.712, 23.229], [9.249, 8.176, 16.086], [1.721, 2.715, 21.635], [1.969, 2.652, 19.505], [4.585, 4.578, 18.26], [6.976, 2.712, 21.643], [3.113, 0.941, 19.736], [9.697, 2.715, 21.839], [0.544, 0.898, 19.891], [9.717, 1.089, 18.038], [9.69, 9.712, 21.826], [6.93, 7.961, 23.593], [9.855, 4.486, 18.41], [1.721, 9.708, 21.634], [1.725, 6.211, 21.634], [7.308, 2.778, 19.587], [7.248, 6.186, 19.539], [4.115, 0.966, 23.647], [4.595, 7.931, 18.387], [2.973, 6.21, 23.222], [3.076, 4.421, 19.638], [4.614, 0.858, 18.261], [1.999, 6.227, 19.488], [5.882, 6.239, 18.071], [3.383, 2.573, 17.874], [8.733, 9.593, 18.01], [0.312, 4.466, 22.12], [4.481, 4.26, 16.277], [1.677, 7.963, 23.591], [0.597, 4.492, 20.005], [0.584, 8.011, 19.87], [8.224, 9.711, 23.223], [6.927, 0.966, 23.602], [9.801, 7.803, 18.221], [5.842, 8.007, 19.993], [4.117, 4.457, 23.642], [0.31, 7.965, 22.116], [5.559, 7.963, 22.123], [8.431, 4.469, 19.883], [5.848, 0.893, 19.906], [8.594, 2.908, 17.879], [8.37, 1.007, 19.615], [3.127, 7.986, 19.815], [6.291, 8.174, 15.519], [5.203, 4.4, 14.594], [8.331, 4.624, 13.108], [10.368, 6.155, 13.986], [10.45, 7.833, 14.632], [3.4, 2.466, 15.735], [0.633, 6.158, 17.993], [8.057, 7.163, 13.403], [9.468, 3.258, 15.085], [5.102, 1.357, 16.278], [4.11, 3.004, 14.122], [6.214, 7.292, 13.884], [7.978, 9.916, 14.467], [0.77, 9.811, 17.803], [7.642, 9.377, 16.155], [0.742, 2.33, 13.475], [1.62, 3.259, 15.691], [3.513, 9.662, 17.967], [1.431, 8.639, 15.133], [1.368, 10.143, 16.049], [8.074, 9.059, 12.832], [6.113, 9.554, 17.877], [6.74, 2.244, 16.451]]}, "run_times": ["melt and quench of 2 cells with the learned potential PET-MAD, 64 runs (166 atoms): 2,062 to 4,913 s each on 4 vCPUs (AMD EPYC, Intel Xeon).", "r²SCAN relaxation, 128 runs (166 atoms): 105 to 1,262 s each on 16 vCPUs (AMD EPYC, Intel Xeon).", "HSE06 single point, 4 runs (166 atoms): 441 to 734 s each on 16 vCPUs (AMD EPYC)."]}